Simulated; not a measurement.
{"formula": "Sr2CrZrO6", "space_group": "I4/m", "property": "band gap and magnetic moments under pressure", "method": {"name": "r²SCAN+U (U = 1 eV on Cr), from cells of slightly less and more volume with the shape and atoms relaxed, at 0 K", "program": "dft", "known_error": "In our tests of r²SCAN on nine mostly stiff crystals without moments, the gap's dE/d ln V was on average 1.0 eV from the measured one and its dE/dP 7 meV per GPa, though a soft crystal's error per GPa can be many times that, and those tests say nothing of a magnet's slopes."}, "notes": ["The remaining notes are on the crystal's structure and ground state.", "r²SCAN+U can choose the wrong magnetic order, or give one to a crystal that really has none.", "With a U, an order of the d orbitals can distort a crystal far more than it really does."], "caution": "Some of these results are doubtful; see the notes after them.", "values": {"gap_slope_with_pressure_meV_per_GPa": 2.5, "gap_slope_with_log_volume_eV": -0.44, "least_direct_gap_slope_with_log_volume_eV": -0.44, "log_moment_slope_with_log_volume": 0.44, "hydrostatic_bulk_modulus_GPa": 173}, "structure": {"cell": {"a": 5.556, "c": 8.095}, "sites": [["Sr", "4d", 0, 0.5, 0.25], ["Cr", "2a", 0, 0, 0], ["Zr", "2b", 0, 0, 0.5], ["O", "4e", 0, 0, 0.2442], ["O", "8h", 0.201, 0.2748, 0]], "relaxed_in": "r²SCAN+U (U = 1 eV on Cr)", "starting_structure": "a calculated one from the Materials Project"}, "ground_state": {"method": "r²SCAN+U", "program": "dft", "energy_above_hull_meV_per_atom": 25, "band_gap_eV": 0.45, "magnetic_order": "antiferromagnetic"}, "notes_on_the_results": {"notes": ["With 2% less and more volume (steps of 0.02 in ln V), and the shape and atoms relaxed, in the same magnetic order, the pressure changes by +3.61 and −3.32 GPa, which is a bulk modulus of 173 GPa. Each 1% of volume changes a by 0.36% and c by 0.29%.", "The r²SCAN+U gap changes by +7 meV when squeezed and by −10 meV when stretched, so dE/d ln V is −0.44 eV and dE/dP is 2.5 meV per GPa.", "The gap stays direct, so the least direct gap has nearly the same slope.", "The integral of the spin density's size, which is 0.23 μB per atom, changes by −0.84% when squeezed and by +0.91% when stretched, so d ln m/d ln V is 0.44.", "A slope of under 1 eV in the volume is within the method's error, so even its sign is unsure.", "The remaining notes are on the crystal's structure and ground state.", "The crystal's relaxation began in space group I4/mmm with 10 atoms in the primitive cell, and didn't keep that symmetry.", "Against the structure on which the magnetic orders were first compared, the lowest one's relaxation strains the crystal by up to 1.6% and shifts atoms by up to 0.21 Å.", "In our tests on oxides of tetravalent or pentavalent Cr, so narrow a gap in r²SCAN with a U was typically a quarter of HSE06's. So it may be several times too narrow, though the only one that we could set against measurement was too wide."]}, "run_times": {"this_property": ["r²SCAN+U relaxation in a fixed cell, 9 runs (20 atoms, 150 k-points, spin-polarised): from 36 s (1 step) to 66 s (4 steps) on 16 vCPUs (AMD EPYC), summing to 7.9 min.", "r²SCAN+U single point with band energies, 3 runs (20 atoms, 150 k-points, bands at 68 k-points, spin-polarised): 31 to 35 s each on 16 vCPUs (AMD EPYC), summing to 98 s.", "Together these used 2.5 vCPU-hours."]}}